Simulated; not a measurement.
{"formula": "SmCrO3", "space_group": "Pnma", "property": "relaxed structure and ground state", "method": {"name": "r²SCAN", "program": "VASP 6.6.1", "in_general": "The crystal is relaxed with density functional theory in VASP, a plane-wave PAW code, using r²SCAN, a meta-GGA functional, with spin. DFT starts from a learned potential's guess (PET-MAD or PET-OMat) where that lies near the starting structure, and from the starting structure too where the guess goes far. A few collinear magnetic orders are tried wherever a moment survives, and the relaxation keeps the starting symmetry unless such an order lowers it. All this is at 0 K, for perfectly ordered crystals, without zero-point energy, spin–orbit coupling, a Hubbard U or long-range dispersion forces. VASP gives the energies, forces and stresses, and our own optimiser moves the atoms and the cell, with the stress corrected for the finite cutoff.", "caveats": ["Sm's empty 4f level may really lie below the conduction band, and narrow the gap.", "Holding 4f in the core leaves false steps in formation energy. Beyond La's own error against measurement, our sesquioxides in plain r²SCAN are bound too weakly by 0.4 eV for each Pr, 0.2 for Nd and 0.1 for Sm, Gd or Lu, and too strongly by 0.1 for Tb to Er and 0.25 for Tm.", "The steps are smaller in halides and alloys. The energy above competing phases mostly cancels these steps. A frozen 4f shell overstates the lanthanides' contraction. In our r²SCAN tests against measured cells, insulators' volumes were typically 2% too large with Pr or Nd and 1 to 2% too small with Dy to Tm, against 0.5% too large with Y, La or Lu.", "Our PAW files hold the 4f electrons of Sm in the core, as those of a trivalent ion, so its 4f moments and levels are left out unless a method treats that shell by name."]}, "notes": ["Sm is calculated as trivalent, with its 4f electrons held in the core, so their moment and levels are left out."], "structure": {"cell": {"a": 5.527, "b": 7.644, "c": 5.35}, "sites": [["Sm", "4c", 0.0558, 0.25, 0.4866], ["Cr", "4a", 0, 0, 0], ["O", "4c", 0.4763, 0.25, 0.589], ["O", "8d", 0.2054, 0.5468, 0.7032]], "relaxed_in": "r²SCAN", "starting_structure": "a calculated one from the Materials Project", "before_relaxation": {"space_group": "Pnma", "cell": {"a": 5.547, "b": 7.654, "c": 5.352}, "sites": [["Sm", "4c", 0.058, 0.25, 0.4856], ["Cr", "4a", 0, 0, 0], ["O", "4c", 0.474, 0.25, 0.5926], ["O", "8d", 0.2038, 0.5486, 0.7014]]}}, "values": {"volume_Å3_per_atom": 11.3, "density_g_per_cm3": 7.36, "band_gap_eV": 2.51, "least_direct_gap_eV": 2.56, "magnetic_order_without_4f_moments": "antiferromagnetic", "net_spin_moment_without_4f_moments_μB_per_formula_unit": 0.0, "largest_atomic_spin_moment_without_4f_moments_μB": 2.34}, "notes_on_the_results": {"notes": ["Relaxed SmCrO₃: space group Pnma, 20 atoms in the primitive cell, 11.30 Å³ per atom, 7.36 g/cm³", "Neighbours: Sm has 8 O at 2.31 to 2.68 Å [1 more O at 3.11 Å]. Cr has 6 O (2 at 1.97, 2 at 1.98 and 2 at 1.99 Å) [CrO₆ octahedron]. O1 has 2 Cr at 1.97 Å (151° apart) and 2 Sm at 2.31 and 2.39 Å. O2 has 2 Cr at 1.98 and 1.99 Å (151° apart) and 3 Sm (1 at 2.35, 1 at 2.54 and 1 at 2.68 Å). The shortest Sm–Cr distance is 3.11 Å, Sm–Sm 3.75 Å and Cr–Cr 3.82 Å.", "Formation energy: −3.187 eV per atom, from rhombohedral Sm (space group R-3m), antiferromagnetic bcc Cr (space group Im-3m) and O₂ molecules.", "Holding 4f in the core leaves false steps in formation energy. Beyond La's own error against measurement, our sesquioxides in plain r²SCAN are bound too weakly by 0.4 eV for each Pr, 0.2 for Nd and 0.1 for Sm, Gd or Lu, and too strongly by 0.1 for Tb to Er and 0.25 for Tm. The steps are smaller in halides and alloys. The energy above competing phases mostly cancels these steps. A frozen 4f shell overstates the lanthanides' contraction. In our r²SCAN tests against measured cells, insulators' volumes were typically 2% too large with Pr or Nd and 1 to 2% too small with Dy to Tm, against 0.5% too large with Y, La or Lu. Sm's empty 4f level may really lie below the conduction band, and narrow the gap.", "Magnetism: antiferromagnetic, with no net moment. Spins are opposed in all of the Cr–Cr pairs at 3.82 Å and in all at 3.85 Å. The spins form alternating (110) layers, 2.2 Å apart. The pairs that O bridges at over 140° are Cr–O–Cr at 3.82 Å (151°) and 3.85 Å (151°), all opposed. The moments within atomic spheres, whose radii are about 0.4 of each atom's shortest bond and so grow with it, are Cr ±2.34 μB. Sm's 4f moment is left out, since its 4f electrons are held in the core.", "This is the lowest state found from 18 collinear starts. On the structure relaxed from parallel spins, rougher runs with fewer k-points give the states these energies in meV per Cr, by the share of Cr–Cr pairs that are opposed: this order (all at 3.83 Å, all at 3.85 Å and none at 5.35 Å), −45; half at 3.83 Å, all at 3.85 Å and none at 5.35 Å, −38; none at 3.83 Å, all at 3.85 Å and none at 5.35 Å, −31; all at 3.83 Å, half at 3.85 Å and all at 5.35 Å, −31; parallel, 0. With each relaxed and with the full k-points, this state lies 48 meV per Cr below parallel spins. The list leaves out further states, from −30 up.", "Band gap (r²SCAN): 2.51 eV, indirect, from the zone-boundary point k = (0.5, 0, 0.5) to Γ. The least direct gap is 2.56 eV, at Γ. Here k is in the reciprocal axes of the conventional cell."]}, "run_times": {"this_calculation": ["The learned potential PET-OMat, first guess at the structure, which DFT may not use (20 atoms): 10 s on 4 vCPUs (AMD EPYC).", "VASP, r²SCAN single point, 17 runs (light settings): from 2.5 min (20 atoms, 24 k-points) to 17 min (40 atoms, 12 k-points, spin-polarised) on 4 vCPUs (Intel Xeon), summing to 2.9 h.", "VASP, r²SCAN single point, 6 runs (spin-polarised): from 5.6 min (40 atoms, 12 k-points, light settings) to 13 min (40 atoms, 16 k-points, light settings) on 16 vCPUs, summing to 55 min.", "The learned potential PET-OMat, finite-difference Hessian to precondition DFT's relaxation, 2 runs (20 atoms): 9 to 12 s each on 4 vCPUs (Intel Xeon).", "VASP, r²SCAN relaxation, 2 runs (20 atoms, 24 k-points, spin-polarised, 2 steps): 5.0 to 5.3 min each on 16 vCPUs (AMD EPYC).", "VASP, r²SCAN single point with band energies (20 atoms, 96 k-points, bands at 151 k-points, spin-polarised): 57 min on 16 vCPUs (Intel Xeon).", "Together these used 44 vCPU-hours."]}}